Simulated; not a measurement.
{"formula": "CrNiP", "space_group": "P-62m", "property": "phonon-limited electrical resistivity", "method": {"name": "An attempt at harmonic phonons and their coupling to each spin's electrons by linear response in PBEsol, without spin–orbit coupling, and then at the Boltzmann equation with the spins held as they came out, whose result our own script scales to the converged plasma energies", "program": "dft"}, "notes": ["Magnons and disorder of the spins are left out. They add to the resistivity and mix the two spins' currents, the more so the nearer the ordering temperature is, which isn't calculated here.", "These numbers are for spins that are held in order, which can itself make directions differ. If the real crystal orders only below 300 K, or not at all, then at 300 K its current isn't polarised, and any disordered moments may scatter more than the phonons do.", "It's in PBEsol since we don't run r²SCAN's linear response on magnets.", "The remaining notes are on the crystal's structure and ground state.", "A real form can lie above another if it is made at high pressure or temperature. DFT can also misrank two forms, as r²SCAN puts rutile above anatase, and hcp Co above bcc.", "r²SCAN puts the magnetic metals Cr, Fe and Co too low in energy beside many of their compounds, so one that has been made can seem unstable, most of all where that element is among its competing phases.", "r²SCAN can give a metal moments that are too large, or that the real one lacks, and can choose the wrong order.", "r²SCAN's large moments on Cr made several metals' volumes over 5% too large in our tests."], "caution": "Some of these results are doubtful; see the notes after them.", "values": {"resistivity_300K_microohm_cm": null}, "structure": {"cell": {"a": 5.953, "c": 3.502}, "sites": [["Cr", "3f", 0.4033, 0, 0], ["Ni", "3g", 0.7441, 0, 0.5], ["P", "1a", 0, 0, 0], ["P", "2d", "1/3", "2/3", 0.5]], "relaxed_in": "r²SCAN", "starting_structure": "a calculated one from the Materials Project"}, "ground_state": {"method": "r²SCAN", "program": "dft", "energy_above_hull_meV_per_atom": 19, "magnetic_order": "ferromagnetic"}, "notes_on_the_results": {"notes": ["No value is given. PBEsol loses or turns 67% of its moments, so the response would be of another state than the ground state's. Either state may be the real one.", "The run's numbers follow all the same. They may be far off.", "The DFT code relaxed the crystal again in PBEsol, starting from the ground state's magnetic order, where its volume is 8.8% smaller and its cell's proportions change by 4%. The moments within its atoms' spheres are 64% below the ground state's, and its net moment is 1.11 μB per formula unit, against the ground state's 3.04. Linear response gave its harmonic phonons and their coupling to each spin's electrons, on a mesh that stands for a supercell 11 Å wide.", "With the spins held as they came out, the Boltzmann equation gives a perfect crystal 204 μΩ cm from phonons at 300 K, as the inverse of its mean conductivity. It is 232 in the plane of a and b, and 164 along c. The mean free path, weighted by the current, is 1.09 nm. That is so short that a real crystal's resistivity would begin to saturate.", "Carriers, in PBEsol: those of the majority spin have a plasma energy of 1.47 eV and 0.33 states per eV per atom, with λ = 0.81 and λ_tr = 0.82. Those of the minority have a plasma energy of 1.93 eV and 0.37 states per eV per atom, with λ = 1.38 and λ_tr = 1.37. λ_tr counts each collision by how much it turns the current.", "By Ziman's formula, each spin's conductivity goes as its plasma energy squared over λ_tr. If only phonons scatter, and no collision flips a spin, the current's spin polarisation is then −2% in the mean over directions, and runs from −14% to +7% with the direction.", "By Drude's formula, the resistivity is scaled from the plasma energies on the Fermi surface's mesh to the converged ones. On half as many points along each axis of that mesh, it differs by up to 3%. For any spin that carries much of the current, the full mesh's density of states is within 3% of the converged one. The phonons' own mesh wasn't refined.", "The remaining notes are on the crystal's structure and ground state.", "The crystal lies 19 meV per atom above another structure of this formula, one from the Materials Project in space group Pnma."], "on_the_method": {"known_error": "It leaves out magnons and disorder of the spins, and in our tests it gave 0.24 to 0.79 times the measured resistivities of seven magnets that are ordered at 300 K, and Fe's current a polarisation of 21%, against 77% measured in a film (arXiv:2412.20531). Those runs had passed the checks that this one failed."}}, "run_times": {"this_property": ["PBEsol single point, 2 runs (9 atoms, spin-polarised): 13 s (112 k-points) and 43 s (1,134 k-points) on 4 vCPUs (Intel Xeon).", "PBEsol relaxation (9 atoms, 539 k-points, spin-polarised, 8 steps): 16 s on 16 vCPUs (Intel Xeon).", "PBEsol DFPT electron–phonon coupling with its ground state and Boltzmann resistivity (9 atoms, 432 k-points, 16-point q-mesh, 5,488-point fine k- and q-mesh, spin-polarised): 46 min on 60 vCPUs (Intel Xeon).", "Together these used 46 vCPU-hours."]}}